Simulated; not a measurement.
{"formula": "AgPF6", "space_group": "Fm-3m", "property": "surface energy and band edges", "of": {"face": "(2 1 0)", "termination": "F, with F at 0.72 Å and AgPF2 at 1.45 Å beneath it as cut"}, "method": {"name": "r²SCAN on a slab", "program": "dft"}, "notes": ["The cut isn't flat, but goes round some atoms.", "The cut breaks 8.1 Ag–F (2.45 Å) bonds per nm², for the two new faces together.", "The slab is bare and stoichiometric. A learned potential (PET-OMat) chose its cut and starting positions, from which r²SCAN relaxed it, with its middle held.", "The remaining notes are on the crystal's structure and ground state.", "r²SCAN puts Cu's and Ag's filled d levels too high, so such a compound's gap is typically 1 to 2 eV too narrow, and can close."], "caution": "Some of these results are doubtful; see the notes after them.", "values": {"surface_energy_J_per_m2": null, "ionisation_energy_eV": null, "electron_affinity_eV": null}, "structure": {"cell": {"a": 8.142}, "sites": [["Ag", "4a", 0, 0, 0], ["P", "4b", 0.5, 0.5, 0.5], ["F", "24e", 0.3014, 0, 0]], "relaxed_in": "r²SCAN", "starting_structure": "a calculated one from the Materials Project", "slab": {"atoms": 72, "thickness_A": 16.4, "surface_cell": {"a": 8.14, "b": 9.97, "gamma": 114.1}}}, "ground_state": {"method": "r²SCAN", "program": "dft", "energy_above_hull_meV_per_atom": 34, "magnetic_order": "none"}, "notes_on_the_results": {"notes": ["More than 3.5 Å below the face, neighbouring atoms move 1.5 Å against each other as the slab relaxes, so it may no longer be a piece of this crystal. So its figures are unreliable, and none is given as a value.", "The remaining notes are on the crystal's structure and ground state.", "The crystal lies 34 meV per atom above another structure of this formula, one from Alexandria in space group R-3."], "on_the_method": {"known_error": "None applies, since it gives no value."}}, "run_times": {"this_property": ["The learned potential PET-OMat, first guess at the structure, which DFT may not use (8 atoms): 8 s on 4 vCPUs (Intel Xeon).", "The learned potential PET-OMat, screening and relaxations of candidate slabs, 4 runs (at most 128 atoms): from 2.0 min (1 face) to 8.4 min (9 faces) on 16 vCPUs (AMD EPYC), summing to 19 min.", "r²SCAN relaxation in a fixed cell (48 atoms, 4 k-points, cell with vacuum, 12 steps): 2.7 min on 4 vCPUs (Intel Xeon 6975P-C).", "r²SCAN relaxation in a fixed cell, 4 runs (cell with vacuum): from 13 s (32 atoms, 6 k-points, 4 steps) to 62 s (80 atoms, 4 k-points, 11 steps) on 16 vCPUs, summing to 2.5 min.", "r²SCAN single point, 4 runs (cell with vacuum): from 9 s (48 atoms, 9 k-points) to 36 s (80 atoms, 9 k-points) on 16 vCPUs, summing to 94 s.", "r²SCAN single point, 5 runs: from 7 s (8 atoms, 108 k-points) to 29 s (32 atoms, 12 k-points, cell with vacuum) on 4 vCPUs, summing to 90 s.", "r²SCAN single point with band energies, 2 runs (cell with vacuum): 39 s (48 atoms, 12 k-points, bands at 22 k-points) and 51 s (72 atoms, 9 k-points, bands at 15 k-points) on 16 vCPUs (AMD EPYC).", "r²SCAN single point with band energies (8 atoms, 4×4×4 k-mesh, bands at 1 k-point): 5 s on 4 vCPUs (AMD EPYC).", "HSE06 single point (8 atoms, 4×4×4 k-mesh): 13 s on 16 vCPUs (AMD EPYC).", "HSE06 single point (32 atoms, 6 k-points, cell with vacuum): 29 s on 16 vCPUs (AMD EPYC).", "Together these used 7.1 vCPU-hours.", "These runs were for 3 cuts of its faces together."]}}